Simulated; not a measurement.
{"formula": "Ba2NiWO6", "space_group": "Fm-3m", "property": "sound speeds, the Debye temperature, and rough estimates of the thermal conductivity", "method": {"name": "Christoffel's equation for sound, starting from the crystal as relaxed in r²SCAN", "program": "VASP 6.6.1", "run_in": "r²SCAN", "by_quantity": ["Debye temperature, longitudinal speed of sound, transverse speed of sound: r²SCAN, from the elastic constants"], "in_general": "The elastic constants, from strained cells in the ground state's own method, give the speeds and the Debye temperature. Cahill's model gives the conductivity of a glass, and Slack's formula a rough one for the crystal, with no scattering calculated and the anharmonicity guessed from Poisson's ratio. In our test on 51 measured crystals, with r²SCAN's elastic constants, Slack's was typically off by a factor of 2.6, either way. The ground state's own program gives the stresses. Our own scripts fit the elastic constants to them, and apply the published formulas."}, "structure": {"cell": {"a": 8.073}, "sites": [["Ba", "8c", 0.25, 0.25, 0.25], ["Ni", "4a", 0, 0, 0], ["W", "4b", 0.5, 0.5, 0.5], ["O", "24e", 0.2609, 0, 0]], "relaxed_in": "r²SCAN", "starting_structure": "a measured one from the Crystallography Open Database"}, "values": {"longitudinal_sound_speed_of_a_polycrystal_in_km/s": 5.67, "shear_sound_speed_of_a_polycrystal_in_km/s": 3.15, "Debye_mean_of_the_sound_speeds_in_km/s": 3.49, "highest_sound_speed_in_any_direction_in_km/s": 5.91, "lowest_sound_speed_in_any_direction_in_km/s": 2.73, "acoustic_impedance_of_a_polycrystal_in_MRayl": 43.9, "Debye_temperature_from_the_elastic_constants_in_K": 440, "least_lattice_thermal_conductivity_at_300_K_by_Cahill's_model_in_W/(m_K)": 1.04, "lattice_thermal_conductivity_at_300_K_by_Slack's_formula_in_W/(m_K)": 10.4}, "notes_on_the_results": {"notes": ["Sound, from the elastic constants by VASP's r²SCAN: in a polycrystal 5.67 km/s lengthwise and 3.15 in shear, from a bulk modulus of 146 GPa, a shear modulus of 76.7 GPa and a density of 7.74 g/cm³. Its acoustic impedance is 43.9 MRayl.", "The three waves' speeds in km/s are 5.37, 3.46 and 3.46 along a. Over all directions they range from 2.73 to 5.91.", "Debye temperature: 440 K, from a mean speed of 3.49 km/s, which is over the single crystal's directions and weights the slowest waves most.", "Cahill's model gives 1.04 W/(m K) at 300 K for the conductivity that its lattice would have as a glass, which is roughly the least that it could have.", "Slack's formula gives 10 W/(m K) at 300 K, for 10 atoms in the primitive cell and a Grüneisen parameter of 1.64, which is only guessed from Poisson's ratio, 0.28. No scattering of phonons was calculated."]}, "run_times": {"this_calculation": ["The learned potential PET-OMat, finite-difference Hessian to precondition DFT's relaxation, 5 runs (20 atoms): 9 to 12 s each on 4 vCPUs (Intel Xeon), summing to 50 s.", "VASP, r²SCAN relaxation in a fixed cell for the elastic constants, 4 runs (20 atoms, 108 k-points, spin-polarised, 3 steps): 16 to 19 min each on 32 vCPUs (AMD EPYC), summing to 70 min.", "VASP, r²SCAN relaxation in a fixed cell for the elastic constants (20 atoms, 108 k-points, spin-polarised, 2 steps): 15 min on 16 vCPUs (AMD EPYC).", "Together these used 41 vCPU-hours."]}}